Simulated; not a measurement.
{"material": "amorphous Zr₀.₈Ca₀.₂O₁.₈ on GaN", "family": "amorphous insulators on GaN and silicon carbide", "design": {"channel": "GaN", "host": "Zr", "guest": "Ca", "share": 0.2, "nitrogen": 0}, "what": "one periodic stack of amorphous Zr₀.₈Ca₀.₂O₁.₈ and GaN(0001), with two interfaces", "formula": "Ca8Ga120Zr32H18N120O81", "method": "Quenched from the melt with the learned potential PET-MAD, and partly relaxed in r²SCAN with the channel's inner planes held. The barriers use this stack's line-up, HSE06 edges for the channel, and dielectric-dependent PBE0 edges for the vibrating glass. The channel is two mirrored halves, whose backs are capped with hydrogen and face each other across a gap.", "check_against_measurements": {"summary": "Barriers for holes were compared with 18 photoemission values from three groups, mostly of simple oxides on GaN. A change of insulator within one group's values was 0.63 eV off, against 1.03 eV for predicting no change, but among the metal oxides alone it was hardly better than predicting no change. Barriers for electrons failed the same check (1.6 eV off, no better than no change), and oxynitrides, the interface's own dipole and the other properties are unchecked.", "properties": {"barrier for holes": {"bar": "missed, with an error in a change of 0.63 eV, where 0.5 was allowed and predicting no change gives 1.03", "least_change_taken_as_resolved": "0.65 eV"}}, "failed": {"barrier for electrons": "an error in a change of 1.63 eV, against a bar of 0.50 and 1.60 for predicting no change"}}, "known_limit": "Against 12 measured cases on GaN and SiC, ten of this method's conduction edges were within about 0.8 eV, as often high as low. MgO's was about 3 eV too low, and that of an oxide of Al and Ti 1.5 eV too high. So a change in the barrier for electrons between insulators was no better than predicting none.", "caveats": ["By our own rule, a cell is partly crystallised if its cations' strongest Bragg peak is over half a perfect crystal's. Glassy ones have 0.15 to 0.4 of it, and some lie between.", "The hybrid's gaps of these glasses can miss those of real films by about 2 eV either way. Silica's is 9.9 eV against a measured 8.9 (Afanas'ev and Stesmans, 2000), and MgO's barriers on GaN are 2.3 eV for holes and 0.1 for electrons, against a measured 1.2 and 2.8 (Supardan and colleagues, 2019)."], "against_photoemission": "This very pair wasn't compared. In the check's ZrO₂ on GaN, the insulator's conduction edge over the channel's valence edge is 0.32 eV below one group's measured value, and the barrier for holes is 0.75 eV above one group's measured value. This design may miss by another amount.", "quench_ps": 13.8, "partly_crystallised": false, "strongest_bragg_peak_of_the_cations": 0.406, "barriers_ev": {"electrons": 1.294, "holes": 1.37}, "r2scan_gap_at_one_k_point_ev": 2.347, "largest_force_left_ev_angstrom": 0.801, "structure_from_learned_potential": {"lattice_angstrom": [[9.567, 5.524, 0.0], [-9.567, 5.524, 0.0], [0.0, 0.0, 47.044]], "sites_fractional": [["Ga", 0.0014, 0.5025, 0.5954], ["Ga", 0.1589, 0.8358, 0.5953], ["Ga", 0.9979, 0.0047, 0.5956], ["Ga", 0.1651, 0.3358, 0.5975], ["Ga", 0.3331, 0.6687, 0.5961], ["Ga", 0.3331, 0.1688, 0.5984], ["Ga", 0.498, 0.5025, 0.5982], ["Ga", 0.6652, 0.8319, 0.5949], ["Ga", 0.4931, 0.0016, 0.5953], ["Ga", 0.6651, 0.3378, 0.5968], ["Ga", 0.8314, 0.6668, 0.5949], ["Ga", 0.8327, 0.1686, 0.5938], ["N", 0.1667, 0.6711, 0.5828], ["N", 0.3281, 0.0013, 0.5826], ["N", 0.168, 0.1702, 0.5837], ["N", 0.3322, 0.5007, 0.5834], ["N", 0.4981, 0.8363, 0.5825], ["N", 0.4987, 0.3366, 0.5837], ["N", 0.663, 0.6646, 0.5824], ["N", 0.8313, 0.0011, 0.5817], ["N", 0.6627, 0.1694, 0.5829], ["N", 0.8326, 0.5004, 0.5824], ["N", 0.994, 0.8363, 0.5817], ["N", 0.001, 0.3345, 0.582], ["Ga", 0.167, 0.6674, 0.5413], ["Ga", 0.3326, 0.0006, 0.5413], ["Ga", 0.1676, 0.1676, 0.5419], ["Ga", 0.3335, 0.4997, 0.5417], ["Ga", 0.4996, 0.8337, 0.5411], ["Ga", 0.4998, 0.3339, 0.5419], ["Ga", 0.6656, 0.6657, 0.5411], ["Ga", 0.8334, 0.9998, 0.5406], ["Ga", 0.6659, 0.1674, 0.5412], ["Ga", 0.8331, 0.4997, 0.5411], ["Ga", 0.9992, 0.8338, 0.5407], ["Ga", 0.0011, 0.3338, 0.5409], ["N", 0.0, 0.5, 0.5276], ["N", 0.1667, 0.8333, 0.5276], ["N", 0.0, 0.0, 0.5276], ["N", 0.1667, 0.3333, 0.5276], ["N", 0.3333, 0.6667, 0.5276], ["N", 0.3333, 0.1667, 0.5276], ["N", 0.5, 0.5, 0.5276], ["N", 0.6667, 0.8333, 0.5276], ["N", 0.5, 0.0, 0.5276], ["N", 0.6667, 0.3333, 0.5276], ["N", 0.8333, 0.6667, 0.5276], ["N", 0.8333, 0.1667, 0.5276], ["Ga", 0.0, 0.5, 0.486], ["Ga", 0.1667, 0.8333, 0.486], ["Ga", 0.0, 0.0, 0.486], ["Ga", 0.1667, 0.3333, 0.486], ["Ga", 0.3333, 0.6667, 0.486], ["Ga", 0.3333, 0.1667, 0.486], ["Ga", 0.5, 0.5, 0.486], ["Ga", 0.6667, 0.8333, 0.486], ["Ga", 0.5, 0.0, 0.486], ["Ga", 0.6667, 0.3333, 0.486], ["Ga", 0.8333, 0.6667, 0.486], ["Ga", 0.8333, 0.1667, 0.486], ["N", 0.1667, 0.6667, 0.4724], ["N", 0.3333, 1.0, 0.4724], ["N", 0.1667, 0.1667, 0.4724], ["N", 0.3333, 0.5, 0.4724], ["N", 0.5, 0.8333, 0.4724], ["N", 0.5, 0.3333, 0.4724], ["N", 0.6667, 0.6667, 0.4724], ["N", 0.8333, 1.0, 0.4724], ["N", 0.6667, 0.1667, 0.4724], ["N", 0.8333, 0.5, 0.4724], ["N", 0.0, 0.8333, 0.4724], ["N", 1.0, 0.3333, 0.4724], ["Ga", 0.1667, 0.6667, 0.4308], ["Ga", 0.3333, 1.0, 0.4308], ["Ga", 0.1667, 0.1667, 0.4308], ["Ga", 0.3333, 0.5, 0.4308], ["Ga", 0.5, 0.8333, 0.4308], ["Ga", 0.5, 0.3333, 0.4308], ["Ga", 0.6667, 0.6667, 0.4308], ["Ga", 0.8333, 1.0, 0.4308], ["Ga", 0.6667, 0.1667, 0.4308], ["Ga", 0.8333, 0.5, 0.4308], ["Ga", 0.0, 0.8333, 0.4308], ["Ga", 1.0, 0.3333, 0.4308], ["N", 0.0, 0.5, 0.4172], ["N", 0.1667, 0.8333, 0.4172], ["N", 0.0, 0.0, 0.4172], ["N", 0.1667, 0.3333, 0.4172], ["N", 0.3333, 0.6667, 0.4172], ["N", 0.3333, 0.1667, 0.4172], ["N", 0.5, 0.5, 0.4172], ["N", 0.6667, 0.8333, 0.4172], ["N", 0.5, 0.0, 0.4172], ["N", 0.6667, 0.3333, 0.4172], ["N", 0.8333, 0.6667, 0.4172], ["N", 0.8333, 0.1667, 0.4172], ["Ga", 0.0, 0.5, 0.3756], ["Ga", 0.1667, 0.8333, 0.3756], ["Ga", 0.0, 0.0, 0.3756], ["Ga", 0.1667, 0.3333, 0.3756], ["Ga", 0.3333, 0.6667, 0.3756], ["Ga", 0.3333, 0.1667, 0.3756], ["Ga", 0.5, 0.5, 0.3756], ["Ga", 0.6667, 0.8333, 0.3756], ["Ga", 0.5, 0.0, 0.3756], ["Ga", 0.6667, 0.3333, 0.3756], ["Ga", 0.8333, 0.6667, 0.3756], ["Ga", 0.8333, 0.1667, 0.3756], ["N", 0.1667, 0.6667, 0.362], ["N", 0.3333, 1.0, 0.362], ["N", 0.1667, 0.1667, 0.362], ["N", 0.3333, 0.5, 0.362], ["N", 0.5, 0.8333, 0.362], ["N", 0.5, 0.3333, 0.362], ["N", 0.6667, 0.6667, 0.362], ["N", 0.8333, 1.0, 0.362], ["N", 0.6667, 0.1667, 0.362], ["N", 0.8333, 0.5, 0.362], ["N", 0.0, 0.8333, 0.362], ["N", 1.0, 0.3333, 0.362], ["H", 0.3333, 1.0, 0.3403], ["H", 0.1667, 0.1667, 0.3403], ["H", 0.3333, 0.5, 0.3403], ["H", 0.5, 0.8333, 0.3403], ["H", 0.6667, 0.6667, 0.3403], ["H", 0.6667, 0.1667, 0.3403], ["H", 0.8333, 0.5, 0.3403], ["H", 0.0, 0.8333, 0.3403], ["H", 1.0, 0.3333, 0.3403], ["Ga", 0.999, 0.4983, 0.0009], ["Ga", 0.1716, 0.8299, 0.0002], ["Ga", 0.0007, 0.9927, 0.9976], ["Ga", 0.1681, 0.3317, 0.0074], ["Ga", 0.3425, 0.6682, 0.9984], ["Ga", 0.3364, 0.1613, 0.9991], ["Ga", 0.5028, 0.5011, 0.001], ["Ga", 0.6689, 0.8358, 0.0008], ["Ga", 0.5043, 0.0003, 0.0008], ["Ga", 0.6662, 0.3318, 0.9992], ["Ga", 0.8314, 0.6641, 0.0005], ["Ga", 0.8314, 0.163, 0.9989], ["N", 0.1701, 0.6628, 0.0132], ["N", 0.3347, 0.9966, 0.014], ["N", 0.1679, 0.1625, 0.0123], ["N", 0.3351, 0.4979, 0.0145], ["N", 0.5034, 0.8345, 0.0145], ["N", 0.4993, 0.331, 0.0132], ["N", 0.6681, 0.6684, 0.0145], ["N", 0.8398, 0.0014, 0.0129], ["N", 0.6691, 0.1681, 0.014], ["N", 0.8319, 0.4983, 0.0138], ["N", 0.0028, 0.8289, 0.0135], ["N", 0.999, 0.3294, 0.0138], ["Ga", 0.1676, 0.6666, 0.0547], ["Ga", 0.3336, 0.9992, 0.0552], ["Ga", 0.1667, 0.1636, 0.0553], ["Ga", 0.3353, 0.5019, 0.0561], ["Ga", 0.5004, 0.8336, 0.0553], ["Ga", 0.5002, 0.3328, 0.0548], ["Ga", 0.6674, 0.6674, 0.0555], ["Ga", 0.8345, 0.0004, 0.0546], ["Ga", 0.6669, 0.167, 0.0551], ["Ga", 0.8325, 0.4998, 0.0551], ["Ga", 0.0004, 0.8325, 0.0548], ["Ga", 0.9979, 0.3325, 0.0559], ["N", 0.0, 0.5, 0.0688], ["N", 0.1667, 0.8333, 0.0688], ["N", 0.0, 0.0, 0.0688], ["N", 0.1667, 0.3333, 0.0688], ["N", 0.3333, 0.6667, 0.0688], ["N", 0.3333, 0.1667, 0.0688], ["N", 0.5, 0.5, 0.0688], ["N", 0.6667, 0.8333, 0.0688], ["N", 0.5, 0.0, 0.0688], ["N", 0.6667, 0.3333, 0.0688], ["N", 0.8333, 0.6667, 0.0688], ["N", 0.8333, 0.1667, 0.0688], ["Ga", 0.0, 0.5, 0.1104], ["Ga", 0.1667, 0.8333, 0.1104], ["Ga", 0.0, 0.0, 0.1104], ["Ga", 0.1667, 0.3333, 0.1104], ["Ga", 0.3333, 0.6667, 0.1104], ["Ga", 0.3333, 0.1667, 0.1104], ["Ga", 0.5, 0.5, 0.1104], ["Ga", 0.6667, 0.8333, 0.1104], ["Ga", 0.5, 0.0, 0.1104], ["Ga", 0.6667, 0.3333, 0.1104], ["Ga", 0.8333, 0.6667, 0.1104], ["Ga", 0.8333, 0.1667, 0.1104], ["N", 0.1667, 0.6667, 0.124], ["N", 0.3333, 1.0, 0.124], ["N", 0.1667, 0.1667, 0.124], ["N", 0.3333, 0.5, 0.124], ["N", 0.5, 0.8333, 0.124], ["N", 0.5, 0.3333, 0.124], ["N", 0.6667, 0.6667, 0.124], ["N", 0.8333, 1.0, 0.124], ["N", 0.6667, 0.1667, 0.124], ["N", 0.8333, 0.5, 0.124], ["N", 0.0, 0.8333, 0.124], ["N", 1.0, 0.3333, 0.124], ["Ga", 0.1667, 0.6667, 0.1656], ["Ga", 0.3333, 1.0, 0.1656], ["Ga", 0.1667, 0.1667, 0.1656], ["Ga", 0.3333, 0.5, 0.1656], ["Ga", 0.5, 0.8333, 0.1656], ["Ga", 0.5, 0.3333, 0.1656], ["Ga", 0.6667, 0.6667, 0.1656], ["Ga", 0.8333, 1.0, 0.1656], ["Ga", 0.6667, 0.1667, 0.1656], ["Ga", 0.8333, 0.5, 0.1656], ["Ga", 0.0, 0.8333, 0.1656], ["Ga", 1.0, 0.3333, 0.1656], ["N", 0.0, 0.5, 0.1792], ["N", 0.1667, 0.8333, 0.1792], ["N", 0.0, 0.0, 0.1792], ["N", 0.1667, 0.3333, 0.1792], ["N", 0.3333, 0.6667, 0.1792], ["N", 0.3333, 0.1667, 0.1792], ["N", 0.5, 0.5, 0.1792], ["N", 0.6667, 0.8333, 0.1792], ["N", 0.5, 0.0, 0.1792], ["N", 0.6667, 0.3333, 0.1792], ["N", 0.8333, 0.6667, 0.1792], ["N", 0.8333, 0.1667, 0.1792], ["Ga", 0.0, 0.5, 0.2208], ["Ga", 0.1667, 0.8333, 0.2208], ["Ga", 0.0, 0.0, 0.2208], ["Ga", 0.1667, 0.3333, 0.2208], ["Ga", 0.3333, 0.6667, 0.2208], ["Ga", 0.3333, 0.1667, 0.2208], ["Ga", 0.5, 0.5, 0.2208], ["Ga", 0.6667, 0.8333, 0.2208], ["Ga", 0.5, 0.0, 0.2208], ["Ga", 0.6667, 0.3333, 0.2208], ["Ga", 0.8333, 0.6667, 0.2208], ["Ga", 0.8333, 0.1667, 0.2208], ["N", 0.1667, 0.6667, 0.2344], ["N", 0.3333, 1.0, 0.2344], ["N", 0.1667, 0.1667, 0.2344], ["N", 0.3333, 0.5, 0.2344], ["N", 0.5, 0.8333, 0.2344], ["N", 0.5, 0.3333, 0.2344], ["N", 0.6667, 0.6667, 0.2344], ["N", 0.8333, 1.0, 0.2344], ["N", 0.6667, 0.1667, 0.2344], ["N", 0.8333, 0.5, 0.2344], ["N", 0.0, 0.8333, 0.2344], ["N", 1.0, 0.3333, 0.2344], ["H", 0.3333, 1.0, 0.2561], ["H", 0.1667, 0.1667, 0.2561], ["H", 0.3333, 0.5, 0.2561], ["H", 0.5, 0.8333, 0.2561], ["H", 0.6667, 0.6667, 0.2561], ["H", 0.6667, 0.1667, 0.2561], ["H", 0.8333, 0.5, 0.2561], ["H", 0.0, 0.8333, 0.2561], ["H", 1.0, 0.3333, 0.2561], ["O", 0.9012, 0.5499, 0.851], ["Zr", 0.6647, 0.5232, 0.6616], ["O", 0.7999, 0.4411, 0.903], ["O", 0.9734, 0.2439, 0.8531], ["O", 0.2591, 0.0933, 0.8409], ["O", 0.58, 0.526, 0.9069], ["O", 0.6272, 0.8095, 0.9064], ["O", 0.6742, 0.3546, 0.6376], ["O", 0.8943, 0.6311, 0.7954], ["O", 0.7617, 0.715, 0.8545], ["O", 0.475, 0.5897, 0.6947], ["O", 0.0174, 0.0343, 0.8711], ["O", 0.8751, 0.9545, 0.8105], ["Zr", 0.0124, 0.2166, 0.8934], ["O", 0.0738, 0.7842, 0.6888], ["Zr", 0.031, 0.5448, 0.8804], ["O", 0.2254, 0.6275, 0.8663], ["O", 0.4862, 0.0025, 0.6357], ["Zr", 0.023, 0.5995, 0.7074], ["O", 0.3337, 0.6597, 0.6352], ["O", 0.2129, 0.2636, 0.8962], ["Zr", 0.0057, 0.8063, 0.9378], ["O", 0.3425, 0.0033, 0.6894], ["O", 0.8219, 0.1641, 0.6331], ["Zr", 0.0529, 0.1756, 0.667], ["Zr", 0.4314, 0.5319, 0.781], ["Zr", 0.8487, 0.3429, 0.6574], ["O", 0.71, 0.9407, 0.8514], ["O", 0.8282, 0.666, 0.6344], ["O", 0.7163, 0.1676, 0.9094], ["O", 0.5291, 0.354, 0.687], ["Zr", 0.701, 0.7549, 0.8167], ["Ca", 0.2619, 0.6194, 0.8194], ["O", 0.7752, 0.7134, 0.6841], ["Ca", 0.1386, 0.2057, 0.8269], ["O", 0.0761, 0.5154, 0.7411], ["O", 0.4606, 0.9269, 0.9101], ["Zr", 0.1749, 0.9699, 0.7197], ["O", 0.7098, 0.0424, 0.7867], ["Zr", 0.312, 0.5211, 0.6648], ["O", 0.2733, 0.3949, 0.7491], ["Zr", 0.7295, 0.5469, 0.8811], ["O", 0.8094, 0.1626, 0.96], ["Zr", 0.8228, 0.3351, 0.9372], ["O", 0.2034, 0.7857, 0.8038], ["O", 0.3593, 0.1717, 0.6367], ["Zr", 0.8167, 0.1087, 0.8237], ["Zr", 0.6325, 0.1703, 0.7767], ["O", 0.848, 0.4876, 0.6847], ["Zr", 0.0957, 0.3681, 0.7674], ["O", 0.9846, 0.4768, 0.9625], ["Zr", 0.2289, 0.101, 0.8837], ["O", 0.7459, 0.7663, 0.7721], ["O", 0.6543, 0.154, 0.7361], ["Zr", 0.7899, 0.1284, 0.7138], ["O", 0.8395, 0.751, 0.9086], ["O", 0.0165, 0.9615, 0.9601], ["O", 0.3504, 0.1428, 0.9606], ["O", 0.7314, 0.2439, 0.822], ["Ca", 0.2813, 0.8119, 0.6605], ["O", 0.6705, 0.3368, 0.9599], ["O", 0.2585, 0.4113, 0.8036], ["O", 0.3166, 0.1679, 0.7285], ["Zr", 0.9789, 0.8414, 0.6582], ["Zr", 0.8157, 0.8898, 0.8819], ["O", 0.3653, 0.6615, 0.9612], ["Ca", 0.3503, 0.7368, 0.7272], ["O", 0.5439, 0.4988, 0.7465], ["O", 0.9515, 0.2745, 0.6851], ["O", 0.1671, 0.3377, 0.6374], ["O", 0.1853, 0.8235, 0.9596], ["O", 0.2343, 0.3267, 0.6879], ["Zr", 0.0637, 0.6568, 0.7734], ["O", 0.9104, 0.6265, 0.7395], ["O", 0.2106, 0.6085, 0.6881], ["Zr", 0.6619, 0.7964, 0.6996], ["O", 0.6642, 0.8388, 0.6335], ["Zr", 0.7413, 0.581, 0.7631], ["O", 0.8216, 0.6732, 0.9608], ["O", 0.6285, 0.5425, 0.8032], ["O", 0.5004, 0.6878, 0.8185], ["O", 0.1872, 0.7989, 0.739], ["Zr", 0.4763, 0.1632, 0.6668], ["Ca", 0.4857, 0.3366, 0.9355], ["Zr", 0.385, 0.3607, 0.7179], ["O", 0.1274, 0.839, 0.6338], ["O", 0.3745, 0.6605, 0.7683], ["O", 0.8057, 0.9973, 0.6812], ["Ca", 0.5919, 0.1779, 0.8727], ["O", 0.0586, 0.6759, 0.91], ["Ca", 0.4655, 0.8053, 0.8718], ["O", 0.024, 0.3946, 0.909], ["Zr", 0.8863, 0.9946, 0.7664], ["O", 0.9982, 0.0149, 0.6355], ["O", 0.0359, 0.9692, 0.7501], ["Zr", 0.3251, 0.9775, 0.8189], ["Zr", 0.6542, 0.6795, 0.9385], ["O", 0.8622, 0.0436, 0.9119], ["O", 0.6706, 0.1635, 0.6782], ["O", 0.6222, 0.3914, 0.8529], ["Zr", 0.6511, 0.9874, 0.6528], ["O", 0.5269, 0.8567, 0.6866], ["O", 0.1669, 0.9485, 0.9115], ["Zr", 0.7573, 0.4466, 0.8197], ["O", 0.9945, 0.4819, 0.6337], ["O", 0.5221, 0.5173, 0.9625], ["Ca", 0.1822, 0.6097, 0.9389], ["O", 0.4512, 0.9739, 0.8461], ["O", 0.7316, 0.9282, 0.7328], ["Zr", 0.3549, 0.9947, 0.935], ["O", 0.4349, 0.0864, 0.7866], ["O", 0.9898, 0.195, 0.794], ["O", 0.0597, 0.4942, 0.7945], ["O", 0.5111, 0.0017, 0.9615], ["O", 0.6791, 0.8498, 0.9614], ["O", 0.7089, 0.3806, 0.7767], ["O", 0.4182, 0.1574, 0.9027], ["Zr", 0.6533, 0.9874, 0.9323], ["O", 0.9465, 0.1925, 0.7421], ["O", 0.5054, 0.513, 0.6384], ["O", 0.0713, 0.0198, 0.6877]]}, "structure_after_r2scan": {"lattice_angstrom": [[9.567, 5.524, 0.0], [-9.567, 5.524, 0.0], [0.0, 0.0, 47.044]], "sites_fractional": [["Ga", 0.997, 0.498, 0.5956], ["Ga", 0.1545, 0.8312, 0.596], ["Ga", 0.9944, 0.9996, 0.5958], ["Ga", 0.1614, 0.3314, 0.5969], ["Ga", 0.3302, 0.665, 0.5958], ["Ga", 0.3305, 0.1642, 0.5987], ["Ga", 0.4932, 0.4977, 0.5965], ["Ga", 0.6623, 0.8287, 0.5942], ["Ga", 0.4915, 0.9974, 0.5961], ["Ga", 0.6621, 0.3339, 0.5979], ["Ga", 0.8256, 0.6616, 0.5962], ["Ga", 0.8299, 0.1644, 0.5948], ["N", 0.1629, 0.6672, 0.583], ["N", 0.3255, 0.9965, 0.5831], ["N", 0.1651, 0.1656, 0.5838], ["N", 0.3277, 0.4968, 0.5827], ["N", 0.4953, 0.833, 0.5823], ["N", 0.4959, 0.3315, 0.5836], ["N", 0.6601, 0.6611, 0.5821], ["N", 0.8292, 0.9984, 0.5817], ["N", 0.6607, 0.1662, 0.5835], ["N", 0.8285, 0.4973, 0.5828], ["N", 0.9893, 0.8308, 0.5822], ["N", 0.9969, 0.3304, 0.5821], ["Ga", 0.1663, 0.667, 0.5414], ["Ga", 0.3323, 0.9999, 0.5416], ["Ga", 0.1672, 0.1669, 0.5419], ["Ga", 0.3327, 0.4993, 0.5413], ["Ga", 0.4992, 0.8335, 0.541], ["Ga", 0.4996, 0.333, 0.5419], ["Ga", 0.666, 0.6655, 0.541], ["Ga", 0.8333, 1.0, 0.5407], ["Ga", 0.6657, 0.1671, 0.5416], ["Ga", 0.8324, 0.4995, 0.5414], ["Ga", 0.9983, 0.8329, 0.5411], ["Ga", 0.0002, 0.3331, 0.541], ["N", 0.0, 0.5, 0.5276], ["N", 0.1667, 0.8333, 0.5276], ["N", 0.0, 0.0, 0.5276], ["N", 0.1667, 0.3333, 0.5276], ["N", 0.3333, 0.6667, 0.5276], ["N", 0.3333, 0.1667, 0.5276], ["N", 0.5, 0.5, 0.5276], ["N", 0.6667, 0.8333, 0.5276], ["N", 0.5, 0.0, 0.5276], ["N", 0.6667, 0.3333, 0.5276], ["N", 0.8333, 0.6667, 0.5276], ["N", 0.8333, 0.1667, 0.5276], ["Ga", 0.0, 0.5, 0.486], ["Ga", 0.1667, 0.8333, 0.486], ["Ga", 0.0, 0.0, 0.486], ["Ga", 0.1667, 0.3333, 0.486], ["Ga", 0.3333, 0.6667, 0.486], ["Ga", 0.3333, 0.1667, 0.486], ["Ga", 0.5, 0.5, 0.486], ["Ga", 0.6667, 0.8333, 0.486], ["Ga", 0.5, 0.0, 0.486], ["Ga", 0.6667, 0.3333, 0.486], ["Ga", 0.8333, 0.6667, 0.486], ["Ga", 0.8333, 0.1667, 0.486], ["N", 0.1667, 0.6667, 0.4724], ["N", 0.3333, 1.0, 0.4724], ["N", 0.1667, 0.1667, 0.4724], ["N", 0.3333, 0.5, 0.4724], ["N", 0.5, 0.8333, 0.4724], ["N", 0.5, 0.3333, 0.4724], ["N", 0.6667, 0.6667, 0.4724], ["N", 0.8333, 1.0, 0.4724], ["N", 0.6667, 0.1667, 0.4724], ["N", 0.8333, 0.5, 0.4724], ["N", 0.0, 0.8333, 0.4724], ["N", 1.0, 0.3333, 0.4724], ["Ga", 0.1667, 0.6667, 0.4308], ["Ga", 0.3333, 1.0, 0.4308], ["Ga", 0.1667, 0.1667, 0.4308], ["Ga", 0.3333, 0.5, 0.4308], ["Ga", 0.5, 0.8333, 0.4308], ["Ga", 0.5, 0.3333, 0.4308], ["Ga", 0.6667, 0.6667, 0.4308], ["Ga", 0.8333, 1.0, 0.4308], ["Ga", 0.6667, 0.1667, 0.4308], ["Ga", 0.8333, 0.5, 0.4308], ["Ga", 0.0, 0.8333, 0.4308], ["Ga", 1.0, 0.3333, 0.4308], ["N", 0.0, 0.5, 0.4172], ["N", 0.1667, 0.8333, 0.4172], ["N", 0.0, 0.0, 0.4172], ["N", 0.1667, 0.3333, 0.4172], ["N", 0.3333, 0.6667, 0.4172], ["N", 0.3333, 0.1667, 0.4172], ["N", 0.5, 0.5, 0.4172], ["N", 0.6667, 0.8333, 0.4172], ["N", 0.5, 0.0, 0.4172], ["N", 0.6667, 0.3333, 0.4172], ["N", 0.8333, 0.6667, 0.4172], ["N", 0.8333, 0.1667, 0.4172], ["Ga", 0.0, 0.5, 0.3756], ["Ga", 0.1667, 0.8333, 0.3756], ["Ga", 0.0, 0.0, 0.3756], ["Ga", 0.1667, 0.3333, 0.3756], ["Ga", 0.3333, 0.6667, 0.3756], ["Ga", 0.3333, 0.1667, 0.3756], ["Ga", 0.5, 0.5, 0.3756], ["Ga", 0.6667, 0.8333, 0.3756], ["Ga", 0.5, 0.0, 0.3756], ["Ga", 0.6667, 0.3333, 0.3756], ["Ga", 0.8333, 0.6667, 0.3756], ["Ga", 0.8333, 0.1667, 0.3756], ["N", 0.1667, 0.6667, 0.362], ["N", 0.3333, 1.0, 0.362], ["N", 0.1667, 0.1667, 0.362], ["N", 0.3333, 0.5, 0.362], ["N", 0.5, 0.8333, 0.362], ["N", 0.5, 0.3333, 0.362], ["N", 0.6667, 0.6667, 0.362], ["N", 0.8333, 1.0, 0.362], ["N", 0.6667, 0.1667, 0.362], ["N", 0.8333, 0.5, 0.362], ["N", 0.0, 0.8333, 0.362], ["N", 1.0, 0.3333, 0.362], ["H", 0.3333, 1.0, 0.3403], ["H", 0.1667, 0.1667, 0.3403], ["H", 0.3333, 0.5, 0.3403], ["H", 0.5, 0.8333, 0.3403], ["H", 0.6667, 0.6667, 0.3403], ["H", 0.6667, 0.1667, 0.3403], ["H", 0.8333, 0.5, 0.3403], ["H", 0.0, 0.8333, 0.3403], ["H", 1.0, 0.3333, 0.3403], ["Ga", 0.0003, 0.4994, 0.0008], ["Ga", 0.1726, 0.8311, 0.0001], ["Ga", 0.0016, 0.9936, 0.9975], ["Ga", 0.1689, 0.3327, 0.0074], ["Ga", 0.3427, 0.6684, 0.9989], ["Ga", 0.3379, 0.1628, 0.999], ["Ga", 0.5039, 0.5021, 0.0007], ["Ga", 0.6696, 0.8364, 0.0008], ["Ga", 0.5049, 0.0011, 0.0008], ["Ga", 0.6679, 0.3332, 0.9993], ["Ga", 0.8327, 0.6653, 0.0003], ["Ga", 0.8322, 0.164, 0.999], ["N", 0.1709, 0.6641, 0.0133], ["N", 0.3358, 0.9978, 0.014], ["N", 0.1689, 0.1633, 0.0122], ["N", 0.3365, 0.4984, 0.0146], ["N", 0.5044, 0.8354, 0.0146], ["N", 0.5009, 0.3323, 0.0132], ["N", 0.6692, 0.6694, 0.0144], ["N", 0.8406, 0.0021, 0.013], ["N", 0.6699, 0.1689, 0.0141], ["N", 0.8334, 0.4997, 0.0138], ["N", 0.004, 0.83, 0.0134], ["N", 0.9999, 0.3303, 0.0138], ["Ga", 0.1676, 0.6668, 0.0547], ["Ga", 0.3337, 0.9993, 0.0551], ["Ga", 0.1668, 0.1637, 0.0551], ["Ga", 0.3356, 0.502, 0.056], ["Ga", 0.5006, 0.8339, 0.0553], ["Ga", 0.5004, 0.3331, 0.0547], ["Ga", 0.6675, 0.6676, 0.0554], ["Ga", 0.8346, 0.0005, 0.0545], ["Ga", 0.6668, 0.1672, 0.0551], ["Ga", 0.8327, 0.5001, 0.055], ["Ga", 0.0005, 0.8325, 0.0547], ["Ga", 0.9979, 0.3327, 0.0558], ["N", 0.0, 0.5, 0.0688], ["N", 0.1667, 0.8333, 0.0688], ["N", 0.0, 0.0, 0.0688], ["N", 0.1667, 0.3333, 0.0688], ["N", 0.3333, 0.6667, 0.0688], ["N", 0.3333, 0.1667, 0.0688], ["N", 0.5, 0.5, 0.0688], ["N", 0.6667, 0.8333, 0.0688], ["N", 0.5, 0.0, 0.0688], ["N", 0.6667, 0.3333, 0.0688], ["N", 0.8333, 0.6667, 0.0688], ["N", 0.8333, 0.1667, 0.0688], ["Ga", 0.0, 0.5, 0.1104], ["Ga", 0.1667, 0.8333, 0.1104], ["Ga", 0.0, 0.0, 0.1104], ["Ga", 0.1667, 0.3333, 0.1104], ["Ga", 0.3333, 0.6667, 0.1104], ["Ga", 0.3333, 0.1667, 0.1104], ["Ga", 0.5, 0.5, 0.1104], ["Ga", 0.6667, 0.8333, 0.1104], ["Ga", 0.5, 0.0, 0.1104], ["Ga", 0.6667, 0.3333, 0.1104], ["Ga", 0.8333, 0.6667, 0.1104], ["Ga", 0.8333, 0.1667, 0.1104], ["N", 0.1667, 0.6667, 0.124], ["N", 0.3333, 1.0, 0.124], ["N", 0.1667, 0.1667, 0.124], ["N", 0.3333, 0.5, 0.124], ["N", 0.5, 0.8333, 0.124], ["N", 0.5, 0.3333, 0.124], ["N", 0.6667, 0.6667, 0.124], ["N", 0.8333, 1.0, 0.124], ["N", 0.6667, 0.1667, 0.124], ["N", 0.8333, 0.5, 0.124], ["N", 0.0, 0.8333, 0.124], ["N", 1.0, 0.3333, 0.124], ["Ga", 0.1667, 0.6667, 0.1656], ["Ga", 0.3333, 1.0, 0.1656], ["Ga", 0.1667, 0.1667, 0.1656], ["Ga", 0.3333, 0.5, 0.1656], ["Ga", 0.5, 0.8333, 0.1656], ["Ga", 0.5, 0.3333, 0.1656], ["Ga", 0.6667, 0.6667, 0.1656], ["Ga", 0.8333, 1.0, 0.1656], ["Ga", 0.6667, 0.1667, 0.1656], ["Ga", 0.8333, 0.5, 0.1656], ["Ga", 0.0, 0.8333, 0.1656], ["Ga", 1.0, 0.3333, 0.1656], ["N", 0.0, 0.5, 0.1792], ["N", 0.1667, 0.8333, 0.1792], ["N", 0.0, 0.0, 0.1792], ["N", 0.1667, 0.3333, 0.1792], ["N", 0.3333, 0.6667, 0.1792], ["N", 0.3333, 0.1667, 0.1792], ["N", 0.5, 0.5, 0.1792], ["N", 0.6667, 0.8333, 0.1792], ["N", 0.5, 0.0, 0.1792], ["N", 0.6667, 0.3333, 0.1792], ["N", 0.8333, 0.6667, 0.1792], ["N", 0.8333, 0.1667, 0.1792], ["Ga", 0.0, 0.5, 0.2208], ["Ga", 0.1667, 0.8333, 0.2208], ["Ga", 0.0, 0.0, 0.2208], ["Ga", 0.1667, 0.3333, 0.2208], ["Ga", 0.3333, 0.6667, 0.2208], ["Ga", 0.3333, 0.1667, 0.2208], ["Ga", 0.5, 0.5, 0.2208], ["Ga", 0.6667, 0.8333, 0.2208], ["Ga", 0.5, 0.0, 0.2208], ["Ga", 0.6667, 0.3333, 0.2208], ["Ga", 0.8333, 0.6667, 0.2208], ["Ga", 0.8333, 0.1667, 0.2208], ["N", 0.1667, 0.6667, 0.2344], ["N", 0.3333, 1.0, 0.2344], ["N", 0.1667, 0.1667, 0.2344], ["N", 0.3333, 0.5, 0.2344], ["N", 0.5, 0.8333, 0.2344], ["N", 0.5, 0.3333, 0.2344], ["N", 0.6667, 0.6667, 0.2344], ["N", 0.8333, 1.0, 0.2344], ["N", 0.6667, 0.1667, 0.2344], ["N", 0.8333, 0.5, 0.2344], ["N", 0.0, 0.8333, 0.2344], ["N", 1.0, 0.3333, 0.2344], ["H", 0.3333, 1.0, 0.2561], ["H", 0.1667, 0.1667, 0.2561], ["H", 0.3333, 0.5, 0.2561], ["H", 0.5, 0.8333, 0.2561], ["H", 0.6667, 0.6667, 0.2561], ["H", 0.6667, 0.1667, 0.2561], ["H", 0.8333, 0.5, 0.2561], ["H", 0.0, 0.8333, 0.2561], ["H", 1.0, 0.3333, 0.2561], ["O", 0.9072, 0.5599, 0.8513], ["Zr", 0.6333, 0.5224, 0.6631], ["O", 0.8107, 0.4514, 0.9034], ["O", 0.9917, 0.2565, 0.8526], ["O", 0.2593, 0.0981, 0.8394], ["O", 0.5844, 0.5271, 0.9068], ["O", 0.6281, 0.8107, 0.9072], ["O", 0.6634, 0.3417, 0.6386], ["O", 0.8953, 0.6305, 0.795], ["O", 0.7397, 0.7125, 0.8555], ["O", 0.477, 0.5611, 0.6896], ["O", 0.0174, 0.0327, 0.8723], ["O", 0.8534, 0.9326, 0.8106], ["Zr", 0.0196, 0.2188, 0.8927], ["O", 0.0663, 0.7765, 0.6894], ["Zr", 0.0309, 0.5457, 0.8813], ["O", 0.227, 0.6214, 0.8677], ["O", 0.4862, 0.9935, 0.6365], ["Zr", 0.0346, 0.5932, 0.7076], ["O", 0.3276, 0.6533, 0.6346], ["O", 0.2211, 0.2679, 0.8938], ["Zr", 0.0085, 0.8101, 0.9373], ["O", 0.3475, 0.9917, 0.6916], ["O", 0.8204, 0.1532, 0.6343], ["Zr", 0.0403, 0.1641, 0.6662], ["Zr", 0.4403, 0.5618, 0.7711], ["Zr", 0.8385, 0.3357, 0.6583], ["O", 0.7147, 0.9676, 0.8551], ["O", 0.8096, 0.6549, 0.6359], ["O", 0.7084, 0.1702, 0.9106], ["O", 0.5216, 0.3392, 0.6868], ["Zr", 0.6905, 0.7314, 0.8144], ["Ca", 0.2546, 0.6124, 0.821], ["O", 0.7556, 0.7087, 0.6862], ["Ca", 0.1768, 0.2492, 0.8264], ["O", 0.0727, 0.5089, 0.7427], ["O", 0.4598, 0.9245, 0.911], ["Zr", 0.1568, 0.9593, 0.7199], ["O", 0.723, 0.0471, 0.7873], ["Zr", 0.2981, 0.5068, 0.6632], ["O", 0.2718, 0.4049, 0.7455], ["Zr", 0.7321, 0.5492, 0.8804], ["O", 0.8116, 0.1651, 0.9603], ["Zr", 0.8251, 0.3377, 0.9373], ["O", 0.2072, 0.7792, 0.8033], ["O", 0.3509, 0.1573, 0.6371], ["Zr", 0.8304, 0.1107, 0.8247], ["Zr", 0.6382, 0.1643, 0.7772], ["O", 0.8555, 0.4713, 0.6884], ["Zr", 0.0928, 0.3639, 0.7673], ["O", 0.9887, 0.4797, 0.9624], ["Zr", 0.2315, 0.1008, 0.8825], ["O", 0.7251, 0.7437, 0.7698], ["O", 0.6236, 0.1094, 0.737], ["Zr", 0.7853, 0.1195, 0.7137], ["O", 0.8425, 0.755, 0.9083], ["O", 0.0181, 0.9646, 0.9599], ["O", 0.3529, 0.146, 0.9606], ["O", 0.7371, 0.2396, 0.8229], ["Ca", 0.2737, 0.8003, 0.6604], ["O", 0.6735, 0.34, 0.9601], ["O", 0.2656, 0.4372, 0.7979], ["O", 0.303, 0.1565, 0.7287], ["Zr", 0.9663, 0.8284, 0.659], ["Zr", 0.8135, 0.8934, 0.8818], ["O", 0.3634, 0.6568, 0.962], ["Ca", 0.4182, 0.883, 0.7295], ["O", 0.5437, 0.491, 0.7435], ["O", 0.9459, 0.2637, 0.6855], ["O", 0.1565, 0.3301, 0.6367], ["O", 0.1865, 0.8259, 0.9598], ["O", 0.2248, 0.3118, 0.6865], ["Zr", 0.062, 0.6523, 0.7728], ["O", 0.9122, 0.6225, 0.7399], ["O", 0.1973, 0.5903, 0.6855], ["Zr", 0.6308, 0.7679, 0.7064], ["O", 0.6581, 0.8291, 0.6326], ["Zr", 0.74, 0.566, 0.762], ["O", 0.8249, 0.6762, 0.9608], ["O", 0.6358, 0.5277, 0.8035], ["O", 0.4958, 0.6882, 0.8107], ["O", 0.1871, 0.8026, 0.74], ["Zr", 0.4735, 0.1518, 0.6664], ["Ca", 0.4891, 0.3376, 0.935], ["Zr", 0.3746, 0.3478, 0.7162], ["O", 0.1155, 0.8255, 0.6343], ["O", 0.4393, 0.7031, 0.7488], ["O", 0.7969, 0.9865, 0.6834], ["Ca", 0.5937, 0.1712, 0.8716], ["O", 0.0659, 0.6817, 0.91], ["Ca", 0.4629, 0.8066, 0.8737], ["O", 0.0235, 0.3922, 0.9092], ["Zr", 0.8769, 0.9871, 0.7672], ["O", 0.9883, 0.0016, 0.6354], ["O", 0.0232, 0.9578, 0.7502], ["Zr", 0.3183, 0.972, 0.8186], ["Zr", 0.6578, 0.6811, 0.9383], ["O", 0.8624, 0.05, 0.9117], ["O", 0.665, 0.1519, 0.6795], ["O", 0.6318, 0.3891, 0.8531], ["Zr", 0.6505, 0.9727, 0.6541], ["O", 0.5201, 0.8416, 0.6878], ["O", 0.1695, 0.9522, 0.9116], ["Zr", 0.768, 0.4448, 0.8195], ["O", 0.9803, 0.472, 0.6336], ["O", 0.525, 0.5182, 0.9622], ["Ca", 0.1869, 0.6111, 0.9385], ["O", 0.4346, 0.9647, 0.8474], ["O", 0.7293, 0.9285, 0.7345], ["Zr", 0.356, 0.997, 0.9349], ["O", 0.4397, 0.0716, 0.7866], ["O", 0.0059, 0.1853, 0.7954], ["O", 0.0505, 0.4863, 0.7956], ["O", 0.5118, 0.0032, 0.9619], ["O", 0.6795, 0.8497, 0.9617], ["O", 0.7187, 0.3731, 0.7758], ["O", 0.4194, 0.1565, 0.9021], ["Zr", 0.6558, 0.9907, 0.9327], ["O", 0.9348, 0.1897, 0.7443], ["O", 0.486, 0.4991, 0.6362], ["O", 0.0609, 0.0095, 0.6872]]}, "definitions": "The barrier for holes is the channel's valence edge less the insulator's, and that for electrons is the insulator's conduction edge less the channel's. By our own rule, the glass's valence edge passes over one filled level for every 20 anions, which in oxides usually puts it 0.2 to 0.7 eV under the highest, and with nitrogen can put it further. Its conduction edge passes over up to as many empty levels that are spread over fewer than ten atoms.", "run_times": ["r²SCAN and HSE06 on the channel's crystal (4 atoms): 11 s on 16 vCPUs (Intel Xeon).", "melt, quench and vibrations of the glass with PET-MAD, 6 runs (98 atoms): 1,842 to 2,009 s each on 4 vCPUs (AMD EPYC).", "r²SCAN relaxation of the glass in the DFT code, 6 runs (98 atoms): 168 to 707 s each on 16 vCPUs (AMD EPYC, Intel Xeon).", "levels of the glass in the DFT code, once with HSE06 and twice with dielectric-dependent PBE0, 6 runs (98 atoms): 200 to 255 s each on 16 vCPUs (AMD EPYC).", "melt and quench of the insulator on the channel with PET-MAD, 10 runs (289 atoms): 650 to 1,430 s each on 16 vCPUs (AMD EPYC, Intel Xeon).", "r²SCAN relaxation of the stack in the DFT code, 10 runs (379 atoms): 449 to 1,597 s each on 16 vCPUs (AMD EPYC, Intel Xeon)."]}